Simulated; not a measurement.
{"formula": "HfTiCu", "space_group": "I4mm", "property": "plasma frequency and Fermi velocity", "method": {"name": "r²SCAN", "program": "The DFT code and BoltzTraP2 26.3.1", "known_error": "In our tests on 28 metals, its plasma frequencies missed the measured ones by 13% in the median and were mostly too high, most of all in the magnets Fe and FeSn, at 1.7 and 2.6 times the measured."}, "notes": ["BoltzTraP2 interpolated the bands from 330 irreducible k-points. The sums over the Fermi surface are at 300 K, without spin–orbit coupling. The plasma frequency is Drude's, unscreened. All electrons are taken to have one mean free path λ, which isn't calculated. Correlations that make electrons heavier are left out."], "caution": "The crystal's structure or ground state is in some doubt; see the notes after the results.", "values": {"plasma_frequency_eV": 3.27, "rms_fermi_velocity_1e5_m_per_s": 3.69, "resistivity_times_mean_free_path_1e-16_ohm_m2": 18.7, "lowest_plasma_frequency_eV": 2.54, "highest_plasma_frequency_eV": 3.57, "resistivity_times_mean_free_path_along_best_axis_1e-16_ohm_m2": 15.3, "resistivity_times_mean_free_path_along_worst_axis_1e-16_ohm_m2": 33.2}, "structure": {"cell": {"a": 3.057, "c": 10.813}, "sites": [["Hf", "2a", 0, 0, 0], ["Ti", "2a", 0, 0, 0.3161], ["Cu", "2a", 0, 0, 0.6737]], "relaxed_in": "r²SCAN", "starting_structure": "a calculated one from the Open Quantum Materials Database"}, "ground_state": {"method": "r²SCAN", "program": "dft", "energy_above_hull_meV_per_atom": 17, "magnetic_order": "none"}, "notes_on_the_results": {"notes": ["The plasma frequency is 3.57 eV in the ab plane and 2.54 along c, with a root mean square of 3.27. On their own k-mesh, these sums have 0.50 states per eV and atom at the Fermi level.", "The resistivity times λ is 15.3 × 10⁻¹⁶ Ω m² in the ab plane and 33.2 along c, with a harmonic mean of 18.7.", "The remaining notes are on the crystal's structure and ground state.", "Another structure of this formula, one from OQMD in space group P4/nmm, lies 6 meV per atom below the crystal."]}, "run_times": {"this_property": ["r²SCAN single point with band energies, 3 runs (3 atoms, 972 k-points): from 8 s (bands at 161 k-points) to 21 s (bands at 320 k-points) on 4 vCPUs (AMD EPYC), summing to 41 s.", "BoltzTraP2, band interpolation and Boltzmann transport, 2 runs (3 atoms, 3 bands): 4 s (161 irreducible k-points) and 5 s (330 irreducible k-points) on 4 vCPUs (AMD EPYC).", "Together these used 3.3 vCPU-minutes."]}}